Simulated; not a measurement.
{"material": "amorphous Si₁₆Se₈₄", "family": "selector and phase-change alloys", "design": {"base": "Se", "second": "Si", "second_percent": 16, "third": null, "third_percent": 0, "fourth": null, "fourth_percent": 0}, "nominal_atomic_percent": {"Se": 84.0, "Si": 16.0}, "method": "One cell of this glass, which learned potentials quenched from the melt and DFT then relaxed. One cell's values scatter about the glass's. The melts were cooled under a load, which was chosen to bring six trial glasses near their measured densities. So fast a quench leaves more disorder than a real glass has, and the composition may really crystallise or unmix. VASP then calculated the cells in r²SCAN+rVV10 at one k-point, without spin. A cell counts as relaxed if no force is over 0.15 eV/Å. A learned potential proposes how the ions follow a strain or a field, and directions in which it slides are pinned. That can leave one cell's modulus a fifth too high. The moduli are Voigt's averages, an upper bound. Neighbours are counted within 0.4 Å of the sum of their covalent radii but not across four-membered rings, and their means are over the atoms. The mean bond length averages each kind of bond's median. The formation energy is from the elements' crystals and molecules, whose runs had their own cutoff and k-meshes, with no correction. The electrons' responses are plain r²SCAN's. The spectrum is of independent electrons on a finer mesh, with the empty bands raised by HSE06's shift. Tauc's line is fitted where α is 100,000 to 400,000 per cm. The index is at 1550 nm, from that spectrum alone. The index leaves out the defects' absorption, below the Tauc gap or under 0.25 eV in r²SCAN. A nearly gapless cell's index can be a fifth from the others'.", "check_against_measurements": {"summary": "Against measurements on chalcogenide films and glasses, this method's mean error, and its root-mean-square error in a change, were: density 3% low and 4% (32 cases, and 1 with no value); Young's modulus 14% low and 20% (32 cases); index 7% high and 11% (18 cases); dielectric constant κ 4% high and 24% (8 cases, and 2 with no value); Tauc gap 22% low and 29% (27 cases). Over amorphous materials of all sorts, they were 1% high and 2% for 50 bond lengths, and 1% high and 13% for 53 coordination numbers. Between like materials the Tauc gap did no better than predicting no change. There were too few cases to judge dielectric constant κ. No formation energy or thermal conductivity was compared.", "properties": {"density": {"bar": "met", "least_change_taken_as_resolved": "10%"}, "Young's modulus": {"bar": "missed, with an error in a change of 20%, against a bar of 13% and 44% for predicting no change", "least_change_taken_as_resolved": "22%"}, "refractive index": {"bar": "missed, with an error in a change of 11%, against a bar of 3.5% and 22% for predicting no change", "least_change_taken_as_resolved": "13%"}, "mean bond length": {"bar": "missed, with an error in a change of 2.7% among films, against a bar of 2% and 22% for predicting no change", "least_change_taken_as_resolved": "4%"}, "mean coordination number": {"bar": "missed, with an error in a change of 13% (15% among films), against a bar of 10% and 69% for predicting no change", "least_change_taken_as_resolved": "17%"}}, "failed": {"Tauc gap, between like materials": "an error in a change of 29%, against a bar of 9% and 24% for predicting no change"}}, "atoms_in_the_cell": {"Se": 84, "Si": 16}, "density_g_per_cm3": 3.652, "youngs_modulus_gpa": 9.524, "mean_coordination": 2.32, "mean_bond_length_angstrom": 2.318, "formation_energy_ev_per_atom": -0.151, "static_dielectric_constant": 6.059, "refractive_index": 2.273, "tauc_gap_ev": 1.631, "bulk_modulus_gpa": 8.16, "shear_modulus_gpa": 3.648, "electronic_dielectric_constant": 5.185, "hse06_gap_between_levels_at_gamma_ev": 2.312, "failures": [], "structure_from_the_learned_potential": {"cubic_cell_side_angstrom": 14.516, "positions_angstrom": {"Se": [[5.431, 1.514, 9.122], [2.079, 5.081, 5.344], [2.793, 10.682, 7.836], [1.433, 13.036, 12.631], [2.958, 6.629, 14.463], [10.382, 14.094, 13.216], [6.429, 10.206, 0.521], [11.582, 11.728, 8.513], [10.901, 3.866, 2.704], [6.868, 0.551, 12.392], [0.232, 6.409, 8.681], [1.525, 1.722, 1.084], [2.089, 11.356, 11.177], [0.82, 12.678, 5.576], [4.297, 8.986, 7.412], [6.672, 6.41, 0.179], [1.666, 11.635, 1.802], [12.041, 8.828, 1.626], [8.114, 0.25, 5.821], [3.161, 9.686, 12.579], [11.716, 4.171, 6.673], [7.721, 10.416, 8.111], [4.63, 7.666, 2.469], [13.32, 0.175, 7.366], [12.045, 7.881, 10.712], [4.603, 3.382, 0.379], [1.547, 5.021, 13.351], [4.93, 8.957, 11.347], [8.241, 2.898, 0.322], [1.597, 5.176, 2.968], [14.302, 8.367, 9.701], [8.281, 11.627, 3.919], [4.898, 5.33, 11.631], [13.727, 6.555, 6.52], [7.688, 5.732, 5.098], [1.818, 1.602, 5.397], [4.886, 11.971, 0.225], [13.044, 3.033, 5.054], [9.72, 2.769, 11.397], [6.116, 9.472, 2.741], [12.814, 11.641, 12.201], [11.664, 9.767, 7.261], [5.893, 13.974, 0.846], [6.214, 9.887, 6.375], [5.528, 14.269, 3.154], [10.958, 2.757, 8.403], [9.704, 7.128, 7.914], [8.819, 14.124, 9.649], [8.934, 12.242, 13.759], [7.688, 3.685, 7.961], [11.692, 12.619, 4.087], [8.495, 8.549, 11.215], [0.255, 3.127, 8.503], [2.577, 8.384, 3.401], [5.206, 2.912, 5.103], [13.969, 9.787, 13.116], [10.931, 6.079, 3.471], [10.489, 11.359, 0.745], [1.225, 9.274, 1.741], [4.459, 13.719, 6.286], [0.287, 3.39, 2.266], [9.148, 0.082, 2.188], [12.112, 2.437, 14.31], [13.459, 11.866, 9.94], [7.13, 4.47, 11.548], [12.97, 6.992, 2.738], [6.987, 10.256, 11.773], [3.268, 14.501, 12.889], [8.872, 2.252, 4.767], [5.358, 12.594, 9.803], [13.063, 9.897, 5.36], [11.634, 5.747, 10.034], [4.365, 5.165, 5.418], [13.174, 13.939, 2.8], [2.509, 2.035, 11.969], [13.081, 4.568, 11.538], [12.902, 0.862, 11.036], [0.365, 8.539, 5.912], [2.308, 10.915, 5.509], [10.093, 5.687, 13.806], [6.299, 6.905, 8.582], [14.113, 12.544, 1.186], [12.279, 8.335, 13.843], [2.064, 14.297, 8.789]], "Si": [[4.311, 14.148, 8.527], [9.036, 0.584, 11.705], [9.948, 12.537, 2.64], [8.042, 8.326, 8.962], [10.351, 3.765, 0.479], [4.794, 5.414, 13.898], [7.682, 13.839, 3.782], [7.293, 3.557, 5.705], [7.897, 5.846, 7.366], [2.519, 3.045, 14.006], [14.434, 2.013, 6.544], [7.965, 4.852, 13.662], [2.258, 14.187, 6.51], [12.976, 1.794, 8.955], [6.619, 14.429, 10.219], [11.919, 2.686, 12.046]]}}, "structure_relaxed_by_dft": {"cubic_cell_side_angstrom": 14.767, "positions_angstrom": {"Se": [[5.59, 1.468, 8.94], [2.066, 4.719, 5.296], [2.59, 9.993, 7.286], [1.844, 13.555, 12.982], [3.222, 6.751, 0.17], [10.614, 14.489, 13.266], [6.308, 10.502, 0.48], [11.745, 12.629, 9.772], [11.676, 3.94, 2.502], [7.114, 0.84, 12.417], [14.573, 6.827, 8.388], [1.965, 1.639, 0.984], [2.269, 11.878, 11.423], [0.539, 12.469, 6.632], [4.039, 8.297, 6.795], [7.016, 6.49, 0.524], [1.79, 11.51, 1.628], [12.006, 8.99, 1.555], [8.522, 0.347, 5.71], [3.243, 10.09, 12.69], [12.264, 4.212, 6.631], [7.009, 10.169, 8.205], [4.678, 8.017, 2.737], [13.594, 0.174, 7.604], [12.106, 8.009, 10.922], [4.936, 3.49, 0.402], [1.803, 5.161, 13.833], [4.835, 9.494, 11.144], [8.66, 3.01, 0.351], [1.537, 4.943, 2.979], [14.273, 8.59, 9.712], [8.588, 11.917, 3.728], [5.328, 5.821, 12.116], [13.353, 7.375, 6.3], [7.58, 5.755, 5.249], [1.865, 1.059, 5.504], [4.992, 12.445, 0.185], [13.419, 2.84, 5.09], [10.055, 2.943, 11.459], [6.012, 9.953, 2.747], [13.516, 11.872, 12.856], [10.766, 10.649, 9.007], [6.279, 14.297, 0.756], [6.172, 9.217, 6.234], [6.002, 14.705, 3.07], [11.415, 2.946, 8.429], [9.579, 7.242, 8.031], [9.021, 14.61, 9.674], [9.236, 12.582, 13.767], [8.062, 3.581, 7.974], [12.126, 12.409, 3.891], [8.339, 8.519, 11.363], [0.468, 3.156, 8.447], [2.523, 8.545, 3.605], [5.317, 2.758, 5.326], [14.358, 9.762, 13.478], [11.074, 6.007, 3.416], [10.8, 11.681, 0.486], [1.15, 9.206, 1.836], [4.307, 13.415, 6.608], [0.459, 3.071, 2.129], [9.722, 0.118, 2.176], [12.47, 2.46, 14.36], [13.881, 12.027, 10.525], [7.4, 4.678, 11.988], [12.92, 7.393, 2.993], [6.989, 10.404, 11.723], [3.702, 0.256, 12.889], [9.044, 2.406, 4.646], [5.627, 12.938, 10.098], [11.194, 10.474, 6.717], [11.784, 5.9, 10.2], [4.348, 5.002, 5.38], [13.732, 13.858, 2.967], [2.866, 2.331, 12.132], [13.393, 4.687, 11.536], [13.304, 1.021, 11.154], [13.377, 9.682, 6.337], [1.801, 11.039, 5.25], [10.459, 5.808, 14.067], [6.24, 6.577, 8.861], [14.642, 12.735, 1.13], [12.513, 8.429, 14.069], [2.215, 14.601, 9.186]], "Si": [[4.421, 14.293, 8.722], [9.295, 0.774, 11.754], [10.347, 12.73, 2.491], [7.809, 8.212, 9.138], [10.793, 3.839, 0.393], [5.119, 5.608, 14.358], [8.128, 14.167, 3.664], [7.415, 3.528, 5.758], [7.894, 5.786, 7.523], [2.866, 3.164, 14.258], [0.058, 1.85, 6.605], [8.296, 5.028, 14.081], [2.153, 14.069, 6.957], [13.4, 1.942, 9.066], [6.824, 0.092, 10.271], [12.244, 2.817, 12.117]]}}, "run_times": ["melt and quench on a learned NEP in LAMMPS, and an anneal on PET-MAD-S 1.6, 6 runs (100 atoms): 663 to 718 s each on 4 vCPUs (Intel Xeon).", "r²SCAN+rVV10 relaxation in VASP, 6 runs (100 atoms): 572 to 1,681 s each on 16 vCPUs (AMD EPYC, Intel Xeon).", "r²SCAN response to a field in VASP, 4 runs (100 atoms): 1,222 to 3,058 s each on 16 vCPUs (AMD EPYC, Intel Xeon).", "r²SCAN+rVV10 force constants in VASP, 4 runs (100 atoms): 695 to 868 s each on 16 vCPUs (AMD EPYC, Intel Xeon).", "r²SCAN+rVV10 elastic constants in VASP, 6 runs (100 atoms): 772 to 1,872 s each on 16 vCPUs (AMD EPYC, Intel Xeon).", "HSE06 levels in VASP, 4 runs (100 atoms): 186 to 275 s each on 16 vCPUs (AMD EPYC).", "r²SCAN optical spectrum in VASP, 4 runs (100 atoms): 591 to 948 s each on 16 vCPUs (AMD EPYC)."]}